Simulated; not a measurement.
{"formula": "In2S3", "space_group": "C2/m", "property": "electric field gradients and quadrupole couplings", "method": {"name": "r²SCAN", "program": "dft", "known_error": "In our tests on 74 crystals, 83 quadrupole couplings of various elements lay typically 10% from the measured ones, and within 25% four times in five, though small ones can be far off."}, "notes": ["The gradients are for atoms at rest. Vzz is the tensor's principal value of largest size. A coupling is the size of eQVzz/h, for the isotope's tabulated quadrupole moment Q (Stone, IAEA, INDC(NDS)-0833, 2021). A site's number counts its element's sites in the structure's order.", "Spin–orbit coupling is left out, which can move the gradients at and beside In. In our tests it moved some heavy elements' by next to nothing, and Bi's in Bi₂Se₃ by over half."], "caution": "Some of these results are doubtful; see the notes after them.", "values": {"sites": {"In1": {"Vzz_1e21_V_per_m2": 3.95, "asymmetry": 0.84, "Vzz_axis": "at 66° to its shortest bond (to S)", "isotope": "115In", "quadrupole_coupling_size_MHz": 73.7, "highest_NQR_line_MHz": 11.5}, "In2": {"Vzz_1e21_V_per_m2": -3.57, "asymmetry": 0.64, "Vzz_axis": "along b", "isotope": "115In", "quadrupole_coupling_size_MHz": 66.7, "highest_NQR_line_MHz": 10.7}, "S1": {"Vzz_1e21_V_per_m2": 5.02, "asymmetry": 0.28, "isotope": "33S", "quadrupole_coupling_size_MHz": 8.42, "highest_NQR_line_MHz": 4.26}, "S2": {"Vzz_1e21_V_per_m2": -9.65, "asymmetry": 0.52, "isotope": "33S", "quadrupole_coupling_size_MHz": 16.2, "highest_NQR_line_MHz": 8.45}, "S3": {"Vzz_1e21_V_per_m2": -16.2, "asymmetry": 0.0, "isotope": "33S", "quadrupole_coupling_size_MHz": 27.2, "highest_NQR_line_MHz": 13.6}}}, "structure": {"cell": {"a": 16.496, "b": 3.947, "c": 7.531, "beta": 102.71}, "sites": [["In", "4i", 0.0883, 0, 0.3036], ["In", "4i", 0.3369, 0, 0.1858], ["S", "4i", 0.1713, 0, 0.0598], ["S", "4i", 0.1825, 0, 0.6063], ["S", "4i", 0.4989, 0, 0.2462]], "relaxed_in": "r²SCAN", "starting_structure": "a calculated one from the Open Quantum Materials Database"}, "ground_state": {"method": "r²SCAN", "program": "dft", "energy_above_hull_meV_per_atom": 30, "magnetic_order": "none"}, "notes_on_the_results": {"notes": ["By Löwdin's projections, In1's p orbital along the axis of Vzz holds 0.49 electrons, and the two across it 0.50 each on average; In2's p orbital along the axis of Vzz holds 0.52 electrons, and the two across it 0.50 each on average. These counts move charge from anions to cations, so they compare only between sites with like neighbours, and to about 0.03 electron. In our tests an imbalance of under 0.2 electron followed the gradient poorly.", "Where the asymmetry is near 1, Vzz's sign and axis say little.", "The remaining notes are on the crystal's structure and ground state.", "The crystal lies 30 meV per atom above another structure of this formula, a measured one (COD 4000813) in space group I4_1/amd.", "At its size, the gap in r²SCAN is typically 20 to 40% too narrow, by our tests, and can be under half the real one."]}, "run_times": {"this_property": ["r²SCAN single point with electric field gradients (10 atoms, 160 k-points): 11 s on 4 vCPUs (AMD EPYC).", "r²SCAN single point (10 atoms, 160 k-points): 18 s on 4 vCPUs (AMD EPYC).", "Together these used 1.9 vCPU-minutes."]}}